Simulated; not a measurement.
{"formula": "YCo6P4", "space_group": "P-6m2", "property": "relaxed structure and formation energy", "method": {"name": "r²SCAN", "program": "dft", "known_error": "On magnetic metals in our tests, it missed measured formation enthalpies by 0.08 eV per atom and volumes by 2% on average. Its competing phases and elements may have used any of our builds. Put on one zero, their energies agreed within 0.13 meV per atom in nine of ten, but about one magnetic run in fifty ended in another state."}, "notes": ["A learned potential took the relaxation's first steps, and DFT finished it. No distortion of lower symmetry was looked for, except any that an order of spins or orbitals brings, so the crystal may be unstable against one.", "The hull is built from a list of measured and predicted phases of these elements, in the same method. Most of those were relaxed by a learned potential and then loosely by DFT, which in a few left the potential's cell as it was.", "In our tests the cohesive energies of 22 transition metals missed by 0.4 eV per atom on average, and a compound carries its elements' errors in proportion.", "The states at the Fermi level are averaged over about 0.1 eV.", "A label such as Co1 counts that element's sites, in the structure's order.", "The formation energy is relative to hcp Y (ferromagnetic in r²SCAN, unlike the real metal; the moments lower that metal by about 40 meV per Y atom), ferromagnetic fcc Co (lower in r²SCAN than its usual form) and black P (measured enthalpies usually start from red P or else from white P, which lies higher).", "Our list of phases has no other structure of this formula, so none was compared.", "r²SCAN puts the magnetic metals Cr, Fe and Co too low in energy beside many of their compounds, so one that has been made can seem unstable, most of all where that element is among its competing phases. In our tests, the formation energies of CoSb, Co₂P, Zr₂Co, HfCo₂, FeGe, FeSi and Cr₃Si lay about 0.1 to 0.2 eV per atom above measured ones, but those of Pt's alloys with Cr or Fe (CrPt₃, FePt, FePt₃ and Fe₃Pt) lay about as far below.", "r²SCAN can give a metal moments that are too large, or that the real one lacks, and can choose the wrong order."], "values": {"formation_energy_eV_per_atom": -0.691, "energy_above_hull_meV_per_atom": 33, "cohesive_energy_eV_per_atom": 4.87, "band_gap_eV": 0.0, "states_at_fermi_level_per_eV_per_atom": 0.31, "unenhanced_sommerfeld_coefficient_mJ_per_K2_per_mol_of_atoms": 0.74, "density_g_per_cm3": 7.3, "volume_Å3_per_atom": 11.72, "magnetic_order": "antiferromagnetic", "kind_of_order_is_decided_in_this_method": true, "net_moment_μB_per_formula_unit": 0.0, "dimensions_of_bonding": 3, "is_polar": false, "nearest_neighbours_Å": {"Co–P": 2.22, "Y–P": 2.77}, "neighbours": {"Y": "6 P at 2.77 Å, 6 Co at 2.89 Å and 2 Y at 3.53 Å [YP₆ trigonal prism; 6 more Co at 3.27 Å]", "Co1": "5 P (1 at 2.25 and 4 at 2.35 Å) and 6 Co (2 at 2.60 and 4 at 2.65 Å)", "Co2": "4 P (2 at 2.22 and 2 at 2.29 Å), 6 Co (2 at 2.54 and 4 at 2.65 Å) and 2 Y at 2.89 Å [CoP₄ tetrahedron, angles 101 to 114°]", "P1": "9 Co (3 at 2.25 and 6 at 2.29 Å)", "P2": "6 Co (2 at 2.22 and 4 at 2.35 Å) and 2 Y at 2.77 Å"}, "lowest_mixture_of_other_formulas": [{"formula": "YCo5P3", "space_group": "Pnma", "share_of_atoms": 0.818, "formation_energy_eV_per_atom": -0.772, "structure_is_from": "the Materials Project"}, {"formula": "CoP", "space_group": "Pnma", "share_of_atoms": 0.182, "formation_energy_eV_per_atom": -0.505, "structure_is_from": "the Materials Project"}], "energy_above_that_mixture_meV_per_atom": 33}, "structure": {"cell": {"a": 6.495, "c": 3.528}, "sites": [["Y", "1a", 0, 0, 0], ["Co", "3j", 0.533, 0.467, 0], ["Co", "3k", 0.203, 0.797, 0.5], ["P", "1c", "1/3", "2/3", 0], ["P", "3k", 0.8098, 0.1902, 0.5]], "relaxed_in": "r²SCAN", "before_relaxation": {"source": "a calculated one from the Alexandria database", "space_group": "P-6m2", "cell": {"a": 6.534, "c": 3.528}, "sites": [["Y", "1a", 0, 0, 0], ["Co", "3j", 0.5341, 0.4659, 0], ["Co", "3k", 0.2025, 0.7975, 0.5], ["P", "1c", "1/3", "2/3", 0], ["P", "3k", 0.8084, 0.1916, 0.5]]}}, "notes_on_the_results": {"notes": ["Through its 6 P, Y shares faces with 2 Y, edges with 12 Co, and corners with 12 Co. Through its 5 P, Co1 shares edges with 2 Y and 8 Co, and corners with 4 Y and 12 Co (Co–P–Co 120 to 137°). Through its 4 P, Co2 shares edges with 2 Y and 6 Co, and corners with 14 Co (Co–P–Co 101 to 143°).", "The relaxed crystal is itself among the listed phases, one from Alexandria."]}, "run_times": {"relaxation_and_ground_state": ["The learned potential PET-OMat, first guess at the structure, which DFT may not use (11 atoms): 9 s on 4 vCPUs (AMD EPYC).", "r²SCAN single point (11 atoms, 112 k-points, spin-polarised): 27 s on 4 vCPUs (Intel Xeon Platinum 8259CL).", "r²SCAN single point (11 atoms, 896 k-points, spin-polarised): 29 s on 16 vCPUs (Intel Xeon).", "r²SCAN relaxation (11 atoms, 396 k-points, spin-polarised, 5 steps): 29 s on 16 vCPUs (AMD EPYC).", "r²SCAN single point, 3 runs (11 atoms, light settings): from 10 s (396 k-points) to 24 s (432 k-points, spin-polarised) on 4 vCPUs (AMD EPYC), summing to 55 s.", "r²SCAN single point, 15 runs (spin-polarised): from 13 s (11 atoms, 396 k-points, light settings) to 7.3 min (22 atoms, 216 k-points, light settings) on 16 vCPUs (AMD EPYC), summing to 13 min.", "r²SCAN single point (11 atoms, 396 k-points, spin-polarised, light settings): 4.6 min on 4 vCPUs (AMD EPYC).", "r²SCAN single point (11 atoms, 396 k-points, spin-polarised, light settings): 56 s on 16 vCPUs (AMD EPYC).", "r²SCAN relaxation (22 atoms, 162 k-points, spin-polarised, 5 steps): 29 s on 16 vCPUs (AMD EPYC).", "r²SCAN single point with band energies (22 atoms, 448 k-points, bands at 183 k-points, spin-polarised): 2.0 min on 16 vCPUs (AMD EPYC).", "Together these used 5.1 vCPU-hours."]}}